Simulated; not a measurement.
{"formula": "C2H8Br2Si2", "space_group": "Pbca", "property": "effective masses", "method": {"name": "r²SCAN+rVV10 without spin–orbit coupling or phonons, as the bare bands' conductivity masses, averaged over each edge's carriers at 300 K", "program": "The DFT code and BoltzTraP2 26.3.1"}, "notes": ["A carrier's mass is the harmonic mean over directions.", "The distance to the next band is the least at one k-point, among the states within 0.1 eV of the edge.", "Coordinates of k are in the reciprocal axes of the conventional cell.", "The remaining notes are on the crystal's structure and ground state.", "In a crystal of molecules, the gap in r²SCAN+rVV10 was typically 35 to 45% narrower than by G₀W₀ in our tests."], "caution": "Some of these results are doubtful; see the notes after them.", "structure": {"cell": {"a": 7.876, "b": 9.843, "c": 9.869}, "sites": [["Si", "8c", 0.0395, 0.1907, 0.127], ["C", "8c", 0.073, 0.0518, 0.0016], ["H", "8c", 0.0904, 0.0988, 0.9019], ["H", "8c", 0.1249, 0.7613, 0.39], ["H", "8c", 0.1816, 0.2112, 0.636], ["H", "8c", 0.1936, 0.0022, 0.026], ["Br", "8c", 0.0244, 0.0907, 0.3324]], "relaxed_in": "r²SCAN+rVV10", "starting_structure": "a measured one from the Crystallography Open Database"}, "values": {"electron_mass_mₑ": 0.98, "electron_masses_by_direction_mₑ": {"along c": 0.5, "along b": 1.1, "along a": 12}, "electron_density_of_states_mass_mₑ": 1.7, "effective_density_of_conduction_states_at_300_K_per_cm3": 5.8e+19, "conduction_bottom_at": "Γ", "distance_to_the_next_conduction_band_eV": 0.0, "hole_mass_mₑ": 4.5, "hole_masses_by_direction_mₑ": {"along a": 3.5, "along b": 4.2, "along c": 7.1}, "hole_density_of_states_mass_mₑ": 8.2, "effective_density_of_valence_states_at_300_K_per_cm3": 5.9e+20, "valence_top_at": "near k = (0.36, 0, 0.01)", "distance_to_the_next_valence_band_eV": 0.0}, "ground_state": {"method": "r²SCAN+rVV10", "program": "dft", "energy_above_hull_meV_per_atom": 80, "magnetic_order": "none"}, "notes_on_the_results": {"notes": ["The remaining notes are on the crystal's structure and ground state.", "Its volume ends 5% smaller than in the measured structure from which it began. The calculation leaves out thermal and zero-point expansion."], "on_the_method": {"known_error": "We have no test on crystals of molecules or on bands as narrow as its holes', whose masses depend strongly on the functional, and whose real carriers often hop as small polarons."}}, "run_times": {"this_property": ["r²SCAN+rVV10 single point with band energies, 7 runs (56 atoms, 3×3×3 k-mesh): from 7 s (bands at 2 k-points) to 45 s (bands at 320 k-points) on 16 vCPUs, summing to 3.1 min.", "BoltzTraP2, band interpolation and Boltzmann transport (56 atoms, 12 bands, 435 irreducible k-points): 8 s on 4 vCPUs (AMD EPYC).", "Together these used 51 vCPU-minutes."]}}